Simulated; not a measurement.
{"formula": "Ca6Rh2In", "space_group": "Immm", "property": "magnetic ground state among collinear orders", "method": {"name": "r²SCAN", "program": "dft", "known_error": "On metals with no moment on V to Ni or in an f shell in our tests, it told rightly whether a magnet has a net moment or is an antiferromagnet in 4 of 7, gave moments to 7 of 18 that have no magnetic order, and made weak magnets' moments several times too large. Its competing phases and elements may have used any of our builds. Put on one zero, their energies agreed within 0.13 meV per atom in nine of ten, but about one magnetic run in fifty ended in another state."}, "notes": ["The moments are spins alone, and a site's is that within a sphere whose radius is about 0.4 of its atom's shortest bond.", "A label such as Rh2 counts that element's sites, in the structure's order.", "r²SCAN can give a metal moments that are too large, or that the real one lacks, and can choose the wrong order."], "caution": "Some of these results are doubtful; see the notes after them.", "values": {"magnetic_order": "antiferromagnetic", "kind_of_order_is_decided_in_this_method": true, "net_moment_μB_per_formula_unit": 0.0, "site_moments_μB": {"Rh2": [0.06, -0.06]}, "list_of_orders": [{"order": "the ground state's order (spins opposed in all of the Rh2–Rh2 pairs at 2.66 Å)", "energy_meV_per_magnetic_atom": -31}, {"order": "parallel spins (0.2 μB on Rh)", "energy_meV_per_magnetic_atom": 0}, {"order": "parallel spins", "energy_meV_per_magnetic_atom": 15.7}, {"order": "no moments", "energy_meV_per_magnetic_atom": 99}]}, "structure": {"cell": {"a": 9.487, "b": 9.728, "c": 10.985}, "sites": [["Ca", "8l", 0, 0.1777, 0.1625], ["Ca", "8m", 0.3004, 0, 0.2432], ["Ca", "8n", 0.3188, 0.2943, 0], ["Rh", "4e", 0.1898, 0, 0], ["Rh", "4i", 0, 0, 0.3761], ["In", "2b", 0, 0.5, 0.5], ["In", "2d", 0.5, 0, 0.5]], "relaxed_in": "r²SCAN", "starting_structure": "a calculated one from the Alexandria database"}, "ground_state": {"method": "r²SCAN", "program": "dft", "energy_above_hull_meV_per_atom": 9}, "notes_on_the_results": {"notes": ["By their coarse meshes of k-points, the list's energies can be several meV off.", "Spins are opposed in all of the Rh2–Rh2 pairs at 2.72 Å. The spins form alternating (012) layers, 2.4 Å apart.", "This is the lowest state found from seven collinear starts. The list's distances and energies, per magnetic atom, are from rougher runs with fewer k-points, on the structure relaxed from parallel spins. With the two compared states relaxed and with the full k-points, this state lies 36 meV per magnetic atom below parallel spins. Most of the moment lies outside the spheres of the atoms that count as magnetic, so these energies aren't couplings between those atoms' spins. The atoms that count as magnetic here are half of the Rh."]}}